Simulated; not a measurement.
{"formula": "Sc3In2Te6", "space_group": "C2/m", "property": "optical response and colour of a metal", "method": {"name": "r²SCAN+rVV10", "program": "dft", "known_error": "In our tests on 21 metals, its reflectance near 633 nm missed the measured one by 4 percentage points in the median, but by 19 to 28 in copper, TiN and AuAl₂, and in an earlier test by 38 in VN."}, "notes": ["The spectrum is that of independent particles, without local fields or spin–orbit coupling. The free electrons' damping isn't calculated, but taken as 0.1 eV. The transitions between bands are smeared by 0.1 eV, and their lifetimes, which would smooth peaks and dips, are left out.", "A reflectance is a flat surface's at normal incidence, and the colour is that of its mirror reflection in daylight. They and ε are means over polarisations. The film is free-standing and has that mean ε, and the sunlight is AM1.5G. The sphere is far smaller than the wavelength, and a value for a range is a mean over photon energy. The dip is the lowest clear local minimum from 390 to 750 nm, and its place is only rough.", "The lowest plasmon is taken as the first energy at which ε₁ rises through zero with an ε₂ under 2, or under 5 if that zero is sharp. The strongest peak of energy loss can lie far higher. Over 8 eV ε₁ often grazes zero, so the plasmon can be many eV wide, and another zero could have counted. Its energy hasn't been tested against measurement."], "structure": {"cell": {"a": 7.225, "b": 12.505, "c": 7.883, "beta": 107.98}, "sites": [["Sc", "2a", 0, 0, 0], ["Sc", "4g", 0, 0.3307, 0], ["In", "4h", 0, 0.1662, 0.5], ["Te", "4i", 0.2581, 0, 0.7804], ["Te", "8j", 0.2416, 0.1671, 0.2246]], "relaxed_in": "r²SCAN+rVV10", "starting_structure": "a calculated one from the Alexandria database"}, "values": {"unscreened_plasma_energy_of_free_electrons_eV": 2.1, "least_unscreened_plasma_energy_over_polarisations_eV": 1.86, "polarisation_of_plasmon_and_onset": "in the direction in which the crystal conducts best", "lowest_plasmon_eV": 15.21, "interband_onset_eV": null, "reflectance_percent": {"450 nm": 43, "550 nm": 42, "633 nm": 40, "650 nm": 39}, "permittivity_at_633_nm": {"ε1": 16, "ε2": 9.3}, "dip_in_reflectance": {"wavelength_nm": 410, "reflectance_percent": 38}, "interband_ε2": {"0.5 eV": 3.4, "0.75 eV": 3.1, "1 eV": 2.5, "1.25 eV": 4.5, "1.5 eV": 4.0, "2 eV": 10, "3 eV": 11, "5 eV": 9.5}, "colour_CIELAB": {"L*": 71, "a*": -2, "b*": -1, "C*": 3}, "sunlight_absorbed_by_an_opaque_piece_percent": 63, "daylight_through_a_10_nm_film_percent": 30, "width_of_hyperbolic_range_eV": 0.0, "absorption_of_a_small_sphere_in_water_um2_per_um3": {"400 to 700 nm": 10, "700 to 1350 nm": 2.3}, "mean_interband_ε2_from_800_to_2500_nm": 3.5}, "ground_state": {"method": "r²SCAN+rVV10", "program": "dft", "energy_above_hull_meV_per_atom": 42, "magnetic_order": "none"}, "notes_on_the_results": {"notes": ["The free electrons' plasma energy is 2.10 eV (2.3 perpendicular to the ab plane, 2.1 along a and 1.9 along b). The plasmon is given for light polarised in the direction in which the crystal conducts best. That polarisation's ε₁ first rises through zero at 0.58 eV, but with an ε₂ of 6.1 that is too damped to count as a plasmon. The lowest zero that is sharp, or has little loss, is the plasmon at 15.21 eV.", "Up to 8 eV, the mean ε₂ of the transitions between bands has a local peak of 16 at 2.5 eV. For light polarised in the direction in which the crystal conducts best, the ε₂ of the transitions between bands is already over 1 at 0.3 eV, the lowest energy that is looked at, so no onset is given. A clear window, in which it stays under 1 just above the plasmon, is looked for only where the plasmon lies under 5 eV.", "At 633 nm, depending on the polarisation, the reflectance runs from 38 to 42%, a contrast of 4 points.", "Between 0.5 and 5 eV, a small sphere of it in water absorbs with its most prominent peak at 0.54 eV, where its cross-section for each volume is 8.5 μm² per μm³ and ε is −2.5 + 4.8i for the polarisation that absorbs most. By 5 eV that cross-section has risen further, to 57. The sphere's plasmon needs ε₁ near −3.5 and a small ε₂.", "From 6.86 eV to 7.74 eV, ε₁ is negative for one polarisation and positive for another, and that is the widest of several such stretches. But to count as hyperbolic it has to be larger in size than ε₂ in both, and no such range is 0.05 eV wide. Within that stretch it comes nearest at 7.32 eV, where ε is −1.2 + 2.1i perpendicular to the ab plane and 0.56 + 4.0i along b."]}, "run_times": {"this_property": ["r²SCAN+rVV10 single point with independent-particle optics (11 atoms, 180 k-points, 106 empty bands): 19 min on 16 vCPUs (AMD EPYC)."]}}